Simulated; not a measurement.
{"formula": "C8H9NO2", "space_group": "P2_1/c", "property": "spin–orbit splittings at the band edges", "method": {"name": "r²SCAN with spin–orbit coupling", "program": "dft", "known_error": "In our tests on 11 semiconductors with no atom heavier than tellurium, r²SCAN's split-off energies were typically 5% under the measured ones (in Carrier and Wei, arXiv:cond-mat/0403409), while its gaps are usually too narrow, and its spin splittings have had only one test against measurement (Sakano et al., arXiv:1205.3005)."}, "notes": ["The bands, and so the gap, were made self-consistent with spin–orbit coupling, with no atom moved.", "The crystal has an inversion, which with time reversal keeps every level twofold, so no band's spins are split.", "Coordinates of k are in the reciprocal axes of the conventional cell.", "The remaining notes are on the crystal's structure and ground state.", "In a crystal of molecules, the gap in r²SCAN+rVV10 was typically 35 to 45% narrower than by G₀W₀ in our tests."], "values": {"r²SCAN_gap_without_the_coupling_eV": 3.04, "r²SCAN_gap_with_the_coupling_eV": 3.04, "valence_top_at": "zone-boundary point k = (0.5, 0, 0)", "conduction_bottom_at": "zone-boundary point k = (0.5, 0.5, 0)", "valence_spin_splitting_meV": 0, "valence_spin_splitting_coefficient_α_eV_Å": 0, "conduction_spin_splitting_meV": 0, "conduction_spin_splitting_coefficient_α_eV_Å": 0}, "structure": {"cell": {"a": 13.095, "b": 3.741, "c": 13.995, "beta": 92.03}, "sites": [["C", "4e", 0.0936, 0.1756, 0.3287], ["C", "4e", 0.1955, 0.1832, 0.8455], ["C", "4e", 0.226, 0.024, 0.9331], ["C", "4e", 0.2663, 0.2063, 0.7731], ["C", "4e", 0.3254, 0.6038, 0.4493], ["C", "4e", 0.3546, 0.734, 0.0441], ["C", "4e", 0.3647, 0.0787, 0.7879], ["C", "4e", 0.3934, 0.5733, 0.3757], ["H", "4e", 0.0759, 0.0374, 0.2617], ["H", "4e", 0.0929, 0.0981, 0.9815], ["H", "4e", 0.1132, 0.6601, 0.0869], ["H", "4e", 0.2418, 0.1711, 0.2058], ["H", "4e", 0.301, 0.5247, 0.0635], ["H", "4e", 0.3539, 0.568, 0.6016], ["H", "4e", 0.4196, 0.0958, 0.7319], ["H", "4e", 0.4311, 0.6191, 0.0431], ["H", "4e", 0.4704, 0.6747, 0.3875], ["O", "4e", 0.0678, 0.5666, 0.135], ["O", "4e", 0.16, 0.5035, 0.5053], ["N", "4e", 0.0256, 0.2158, 0.3918]], "relaxed_in": "r²SCAN+rVV10", "starting_structure": "a measured one from the Crystallography Open Database"}, "ground_state": {"method": "r²SCAN+rVV10", "program": "dft", "energy_above_hull_meV_per_atom": 250, "magnetic_order": "none"}, "notes_on_the_results": {"notes": ["Without the coupling, neither edge is a threefold level that lies clear of the other bands, so no split-off energy is given.", "The remaining notes are on the crystal's structure and ground state.", "Its volume ends 9% smaller than in the measured structure from which it began. The calculation leaves out thermal and zero-point expansion.", "Another structure of this formula, one from the Materials Project in space group P2_1/c too, made of separate C₈H₉O₂N molecules whose atoms are bonded differently, lies 101 meV per atom below the crystal."]}, "run_times": {"this_property": ["r²SCAN single point, 2 runs (80 atoms): 8 s (60 k-points) and 15 s (18 k-points) on 16 vCPUs.", "r²SCAN single point with band energies, 3 runs (80 atoms, 18 k-points): from 7 s (bands at 15 k-points) to 30 s (bands at 37 k-points) on 16 vCPUs, summing to 48 s.", "r²SCAN+SOC single point with band energies (80 atoms, 18 k-points, with a search for the band edges over many further k-points): 31 s on 16 vCPUs (Intel Xeon).", "Together these used 27 vCPU-minutes."]}}